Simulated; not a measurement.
{"formula": "Sr2Si2Se5", "space_group": "P2_1/c", "property": "point defect", "of": {"defect": "Si vacancy", "site": ["Si", "4e", 0.49, 0.0174, 0.6911]}, "method": {"name": "HSE06 supercell at one k-point, with the atoms held where r²SCAN+rVV10 left them after a search in PBEsol, and corrected for its size", "program": "VASP 6.6.1, with our DFT code for the band gap and the permittivities, and pydefect 0.10.1 for the correction"}, "notes": ["Charges from +2 to −4 were calculated, in a supercell of 72 atoms whose images lie 12.0 Å apart. There, at one mean-value k-point, away from Γ, VASP relaxed 24 defect structures with PBEsol, and then, with r²SCAN+rVV10, the best at each charge that the defect held. A relaxation stops, often at its first step in the second functional, once it is predicted to gain under 4 meV more in the first or 8 meV in the second, and that gain is counted. One that runs out of steps may have up to 50 meV left. The size correction (after Kumagai and Oba) uses a static permittivity of 10.3 to 12.6 by axis. Of two sites it is on the one that is lowest at a charge of 0, by 0.60 eV in PBEsol. Its other charges were started only there, and on another site its levels may differ.", "Only the nearest neighbours are listed, so longer bonds may be left out.", "The remaining notes are on the crystal's structure and ground state.", "The gap in r²SCAN+rVV10 is typically 20 to 30% too narrow, by our tests."], "caution": "Some of these results are doubtful; see the notes after them.", "values": {"host_band_gap_eV": 2.85, "stable_charges": [2, 0, -2, -4], "further_charges_may_be_stable": true, "transition_levels": [{"charges": "+2/0", "above_valence_band_eV": 0.72, "below_conduction_band_eV": 2.13}, {"charges": "0/-2", "above_valence_band_eV": 1.78, "below_conduction_band_eV": 1.07}, {"charges": "-2/-4", "above_valence_band_eV": 2.38, "below_conduction_band_eV": 0.47}]}, "structure": {"cell": {"a": 8.367, "b": 12.18, "c": 12.033, "beta": 130.97}, "sites": [["Sr", "4e", 0.0165, 0.1614, 0.4681], ["Sr", "4e", 0.4546, 0.6987, 0.521], ["Si", "4e", 0.161, 0.0507, 0.1583], ["Si", "4e", 0.49, 0.0174, 0.6911], ["Se", "4e", 0.0735, 0.2001, 0.2193], ["Se", "4e", 0.0937, 0.0845, 0.9386], ["Se", "4e", 0.2602, 0.5557, 0.9646], ["Se", "4e", 0.3311, 0.5086, 0.2872], ["Se", "4e", 0.4732, 0.7055, 0.7935]], "relaxed_in": "r²SCAN+rVV10", "starting_structure": "a guess, made by putting other elements into another crystal's structure, and relaxing or resizing it with learned potentials"}, "ground_state": {"method": "r²SCAN+rVV10", "program": "our DFT code", "energy_above_hull_meV_per_atom": 0, "magnetic_order": "none"}, "notes_on_the_results": {"notes": ["VASP then ran HSE06 on seven of the defect's structures and on the perfect cell, with the atoms held. Those are the states that were stable in r²SCAN or might become so, and the hybrid hasn't tested any other charge. The valence-band top is the perfect cell's highest level, moved by r²SCAN's step from its k-point to the true top, and the gap of 2.8 eV is HSE06's by our DFT code.", "As the Fermi level rises through the gap, the defect's charge seems to go from +2 to 0, then −2, then −4. (+2/0) lies 0.72 eV above the valence-band top and 2.13 eV below the conduction-band bottom. It takes more than one electron at once (negative U), and there the charge +1 lies 0.17 eV higher. (0/−2) lies 1.78 eV above the valence-band top and 1.07 eV below the conduction-band bottom. It takes more than one electron at once, but there the charge −1 lies 0.02 eV higher, so near that a negative U isn't shown. (−2/−4) lies 2.38 eV above the valence-band top and 0.47 eV below the conduction-band bottom. It takes more than one electron at once, but there the charge −3 lies 0.07 eV higher, so near that a negative U isn't shown.", "Counting from the valence-band top, the study from r²SCAN+rVV10's energies, in the same gap, has (+2/0) at 0.66 eV; (0/−1) at 1.65 eV; (−1/−2) at 1.74 eV; (−2/−3) at 2.20 eV; (−3/−4) at 2.32 eV.", "At a charge of 0, one Se atom nearby moves 1.6 Å towards the site, and then has 1 Si at 2.33 Å and 1 Se at 2.41 Å, and 5 atoms have between them formed 2 Se–Si bonds of 2.33 Å and 1 Se–Se bond of 2.41 Å. At a charge of −2, one Se atom nearby moves 1.2 Å towards the site, and then has 1 Si at 2.23 Å, and 4 atoms have between them formed 2 Se–Si bonds of 2.23 to 2.34 Å. At a charge of +2, one Se atom nearby moves 2.0 Å, into the empty site, and then has 1 Si at 2.36 Å and 1 Se at 2.43 Å, and 5 atoms have between them formed 1 Se–Si bond of 2.36 Å and 2 Se–Se bonds of 2.43 to 2.58 Å. At a charge of −4, one Si atom nearby moves 1.1 Å towards the site, and then has 3 Se at 2.25 to 2.33 Å and 1 Si at 2.35 Å, while one other Si atom moves 0.7 Å towards the site.", "The study in r²SCAN has these doubts, which the hybrid hasn't tested. Two or more of the vacancy's holes can bond the anions around it in many ways, and the search began from few of those. In our tests on cations' vacancies a wider one lowered some states by over 1 eV, and changed the stable charges of 25 of 38, mostly by adding a positive one low in the gap. So at the charges that hold that many holes the energy may be too high, and a stable charge or a level may be missing or wrong. A separate search, for the crystal's doping limits, found this defect lower, with a formation energy at the valence-band top of 4.91 eV at a charge of −2, 7.33 eV at −3 and 9.56 eV at −4, though perhaps on another site. So a stable charge or a level may be missing or wrong here.", "HSE06 often makes so wide a gap too narrow, by a few tenths of an eV or, in the widest, by over 2 eV, so levels may lie further from one edge or both than is given, and one just inside the true gap may be missed."], "on_the_method": {"known_error": "This sort of defect wasn't checked systematically, but donors' levels deeper than 0.1 eV were 0.3 eV from measured ones on average, and anion vacancies' 0.5 eV."}}, "run_times": {"this_property": ["Our DFT code, r²SCAN single point (36 atoms, 12 k-points): 27 s on 4 vCPUs (AMD EPYC).", "Our DFT code, r²SCAN single point (36 atoms, 54 k-points): 24 s on 16 vCPUs (AMD EPYC).", "Our DFT code, r²SCAN single point with band energies, 4 runs (36 atoms): from 17 s (12 k-points, bands at 15 k-points) to 50 s (12 k-points, bands at 55 k-points) on 16 vCPUs, summing to 2.3 min.", "Our DFT code, HSE06 single point with band energies (36 atoms, 8 k-points, bands at 6 k-points): 12 min on 32 vCPUs (Intel Xeon).", "Our DFT code, r²SCAN DFPT Γ-point phonons, permittivity and Born charges with their ground state (36 atoms, 24 k-points, further k-points of its own for the field's response): 7.5 min on 16 vCPUs (Intel Xeon).", "pydefect, finite-size charge corrections, 31 runs: 2 to 4 s each on 4 vCPUs, summing to 77 s.", "Its runs, timed or not, include those on the perfect crystal, and the semilocal search for the defect's structures."]}}